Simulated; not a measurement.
{"formula": "Cs2Pt3PaO12", "space_group": "R-3m", "property": "magnetic ground state among collinear orders", "method": {"name": "r²SCAN", "program": "dft", "known_error": "On oxides and halides that come out as metals without a U in our tests, it told rightly whether a magnet has a net moment or is an antiferromagnet in 25 of 44, and gave moments to 32 of 38 that have no magnetic order. Its competing phases and elements may have used any of our builds. Put on one zero, their energies agreed within 0.13 meV per atom in nine of ten, but about one magnetic run in fifty ended in another state."}, "notes": ["The moments are spins alone, and a site's is that within a sphere whose radius is about 0.4 of its atom's shortest bond.", "A label such as O1 counts that element's sites, in the structure's order.", "The values with spin–orbit coupling rest on a further run, with no atom moved and the spins started along c. All the others leave it out.", "Few compounds of Pa have been made, so a missing competing phase is likelier than usual.", "Without a U, r²SCAN can turn an insulating oxide or halide with moments into a metal.", "The magnetic orders were compared without spin–orbit coupling, which is strong on Pt, and can change which is lowest.", "r²SCAN can give a metal moments that are too large, or that the real one lacks, and can choose the wrong order."], "caution": "Some of these results are doubtful; see the notes after them.", "structure": {"cell": {"a": 7.21, "c": 19.156}, "sites": [["Cs", "6c", 0, 0, 0.3822], ["Pt", "9d", 0.5, 0, 0.5], ["Pa", "3a", 0, 0, 0], ["O", "18h", 0.1358, 0.8642, 0.9331], ["O", "18h", 0.1359, 0.8641, 0.1844]], "relaxed_in": "r²SCAN", "starting_structure": "a calculated one from the Alexandria database"}, "values": {"magnetic_order": "ferromagnetic", "kind_of_order_is_decided_in_this_method": false, "net_moment_μB_per_formula_unit": 3.66, "magnetisation_T": 0.15, "site_moments_μB": {"Pt": 0.34, "O1": 0.07, "O2": 0.28}, "spin_polarisation_at_fermi_level_percent": -32, "with_spin_orbit": {"sizes_of_spin_moments_μB": {"Pt": 0.24, "O": {"from": 0.06, "to": 0.2}}, "net_spin_moment_μB_per_formula_unit": 2.61}, "without_it_on_the_same_k_points": {"sizes_of_spin_moments_μB": {"Pt": 0.34, "O": {"from": 0.05, "to": 0.29}}, "net_spin_moment_μB_per_formula_unit": 3.6}, "list_of_orders": [{"order": "parallel spins", "energy_meV_per_magnetic_atom": 0}, {"order": "spins opposed in 1/3 of the Pt–Pt pairs at 3.61 Å and 1/3 at 6.72 Å", "energy_meV_per_magnetic_atom": 5.4}, {"order": "spins opposed in 1/3 of the Pt–Pt pairs at 3.61 Å and 2/3 at 6.72 Å", "energy_meV_per_magnetic_atom": 6.2}, {"order": "spins opposed in none of the Pt–Pt pairs at 3.61 Å and all at 6.72 Å", "energy_meV_per_magnetic_atom": 7.1}]}, "ground_state": {"method": "r²SCAN", "program": "dft", "energy_above_hull_meV_per_atom": 85}, "notes_on_the_results": {"notes": ["By their coarse meshes of k-points, the list's energies can be several meV off.", "The polarisation is averaged over about 0.1 eV, and is negative since it favours the minority spin.", "The magnetic order is undecided, since the lowest states are too close to rank with confidence. One of them has a net moment of 0.9 μB per formula unit, and the values are for another.", "This is the lowest state found from seven collinear starts. The list's distances and energies, per Pt, are from rougher runs with fewer k-points, on the structure relaxed from parallel spins. With the two compared states relaxed and with the full k-points, the best other state (spins opposed in 1/3 of the pairs at 3.61 Å and 2/3 at 6.72 Å) lies 2.4 meV per Pt higher. The list leaves out the state without moments, which lies at +48.", "It isn't a half-metal: the majority spin has a gap of 2.07 eV, but the Fermi level lies 0.29 eV below it."]}}